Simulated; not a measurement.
{"what": "Modifying a surface, as before an etch: added HF, on hydroxylated α-Al₂O₃(0001), with 15.3 bridging OH per nm²", "coverage": "1 HF molecule in the cell, which is 0.7 per nm², or 1/7 for each (1×1) cell of the unreconstructed face", "series": "The coverage changes, through 1, 2, 4, 6 and 8 in the cell.", "method": "Plane-wave PAW DFT in our DFT code, with a smooth cutoff centred on 570 eV, a Γ-centred 2×2 mesh, a dipole correction, and Gaussian smearing of 0.02 eV, extrapolated to zero. Slabs and gases were relaxed in r²SCAN+rVV10. RPBE, rev-vdW-DF2 and HSE06 are single points on the r²SCAN+rVV10 structures and lattice, and of those only rev-vdW-DF2 has dispersion. The cell keeps the untreated lattice, so a modified layer can be strained. Energies have no zero-point, thermal or spin–orbit terms, and none is a barrier. Each slab's energy had a search for lower electronic states, spin-polarised ones included (a lighter one in HSE06). Each gas is the lowest of a few shapes, in each functional's own lowest spin, which needn't be the measured ground state.", "starting_surface": "Al₄₉H₂₁O₈₄, over 137.0 Å². The slab was cut from the bulk crystal, with 4 Al–O₃–Al layers, of which the lowest is held. Each outer Al was replaced by three H. Its back is bare and relaxed.", "search": "Basin hopping with short anneals, on the learned potentials PET-MAD-XS and PET-MAD-S (1.6), which have no spin, tried 4,321 structures, with the added atoms on the surface, in its bonds and beneath it. The lowest structures with other added elements were also tried here, first on a learned potential. The surface's own atoms could move, but none was added or lost. A structure didn't count if a molecule had come off (but for a hydride that hydrogen bonds hold), if two like added atoms had bonded, if one lay among the held atoms, or if it stood over 6 Å above the starting top. DFT calculated 16 of them and relaxed 12, with PET-MAD-S choosing the optimiser's steps. The lowest in this cell needn't be the real surface's form, nor one that it can reach.", "known_errors": "This surface's values haven't been checked against measurements. On elemental metals, r²SCAN+rVV10 overbound 14 measured adatoms by a mean 12% of their bonds (0.41 eV), and RPBE erred by 5%. Against nine measured enthalpies of reactions among main-group gases, the bare electronic energies were off by a mean 2% (0.16 eV) in r²SCAN+rVV10, 8% in RPBE, 5% in rev-vdW-DF2 and 2% in HSE06. Against four of tungsten's fluorides, which also lack spin–orbit coupling, r²SCAN+rVV10 overbound by a mean 7% (0.9 eV). Removal energies haven't been checked against measurements, and aren't etch rates. They can jump by several eV between coverages, with how well the hole heals. Of about 1,600 whose remaining atoms another calculation also reached, a fifth were over 10% lower with the rest in its lowest known form. RPBE's removal energies can be far below the others'. In one test each on Si, TiN and HfO₂, relaxing the slabs in RPBE at its own volume raised them by 1, 5 and 19% (up to 0.65 eV), which closed under a fifth of that difference. A second search, twice as hard and from another seed, ended over 0.05 eV a cell above or below the first in 3 of 78 plain overlayers, and in 33 of 76 rebuilt layers. Those 33 differed by a median 3% of the mean reaction energy (0.04 eV), and four by over 10%. On the same structures and one k-point, VASP differed from our DFT code by a mean 0.7% in both 173 reaction energies (0.01 eV) and 100 removal energies (0.03 eV). Lower structures can still have been missed. A rebuilt layer's shift of levels depends on the structure that its search ended in, which all the methods share. In 76 such layers a second search moved it by a mean 22% (0.24 eV) in r²SCAN+rVV10, and by up to 2 eV, with a change of sign. It moved 78 plain overlayers' shifts by a mean 4%, and seven of those by 0.05 to 0.5 eV.", "lowest_structure_in_r²SCAN+rVV10": "Back bonds broken in the cell: 2 (2 of them to the starting surface's bridging OH, NHₓ or F). Added atoms that lie beneath a neighbour, other than H on N, O or a halogen: 0. Still whole: 0 of the 1 HF. Formed, and still on the surface: 1 H₂O.", "reaction_energies_eV (negative is downhill)": [{"reaction": "HF(g) → HF(surface, split or whole)", "mean_from_the_starting_surface": {"r²SCAN+rVV10": -1.37, "RPBE": -1.06, "rev-vdW-DF2": -1.29, "HSE06": -1.21}, "methods_on_its_sign": "they agree"}], "taking_off_an_atom": {"about": "The energy to take one atom of the surface into the gas, alone or with ligands from within 5 Å. PET-MAD-S ranked up to 12 unlike atoms that have enough within that reach, mostly with only their own and the nearest others, and DFT relaxed what the easiest of those left behind. That had no further search, so each value is an upper bound on its reaction's energy in this cell. A lone atom was taken from a modified site. Bonds and moves are net changes, since a like atom can drop into the hole. Only these products were tried.", "from_this_surface": [{"leaves_as": "H₂O(g)", "its_unpaired_electrons_in_r²SCAN+rVV10": 0, "energy_eV": {"r²SCAN+rVV10": 0.64, "RPBE": 0.24, "rev-vdW-DF2": 0.59, "HSE06": 0.45}, "methods_on_the_sign": "they agree", "its_ligands": "It had 2 of its 2 ligands already.", "atoms_tried": 12, "largest_move_of_the_rest_Å": 0.28}]}, "the_modified_layer": {"about": "All in r²SCAN+rVV10, as means over each group. For the surface's own atoms, two numbers are the values before and after the modification. Bonds are judged by distance. A back bond joins two of the starting surface's atoms, other than H and terminal groups, and counts as broken once it's 25% longer or another atom has gone into it. ICOHP (more negative for a stronger covalent bond, and not a bond energy) and the bond order ICOBI come from our DFT code's own, still provisional projection, and compare only between bonds of the same elements. Bader's charges are left out where their basins are in doubt. Löwdin's depend on the projection, and show only trends.", "added_atoms": [{"atoms": "1 F, bonded to 2 Al", "height_over_those_Å": 1.0, "Bader_charge_e": -0.91, "Löwdin_charge_e": -0.48, "F–Al": {"length_Å": 1.847, "range_Å": [1.78, 1.91], "ICOHP_eV": -4.88, "ICOBI": 0.34}}, {"atoms": "1 H, bonded to 1 O", "height_over_those_Å": 0.85, "Bader_charge_e": 0.57, "Löwdin_charge_e": 0.42, "H–O": {"length_Å": 0.958, "ICOHP_eV": -9.12, "ICOBI": 0.82}}], "lowest_and_highest_added_atom_over_the_starting_top_Å": [-0.93, 2.28], "mean_distance_to_the_nearest_like_added_atom_Å": {"F": 12.58, "H": 12.58}, "the_surface's_atoms": [{"atoms": "2 Al, bonded to 1 F of the added atoms", "rise_Å": -0.01, "Bader_charge_e": [2.6, 2.6], "change_of_Löwdin_charge_e": 0.03, "back_bonds_an_atom": {"before": 6.0, "kept": 5.0, "broken": 1.0}, "kept_back_bonds": {"to": "O", "length_Å": [1.895, 1.885], "ICOHP_eV": [-4.8, -4.88], "ICOBI": [0.399, 0.406]}}, {"atoms": "1 lifted O, bonded to 1 H of the added atoms", "rise_Å": 2.29, "Bader_charge_e": [-1.43, -1.23], "change_of_Löwdin_charge_e": 0.0, "back_bonds_an_atom": {"before": 2.0, "kept": 0.0, "broken": 2.0}}], "broken_back_bonds_in_the_cell": 2, "held_by_hydrogen_bonds_alone": {"H₂O": 1}}, "levels_eV": {"about": "The edges are the highest filled and lowest empty levels on the mesh, from the vacuum over the top face. The whole slab's are often states of its untreated back. They are a thin slab's, which may be surface states, and aren't the bulk's ionisation energy or electron affinity.", "edges": {"r²SCAN+rVV10": {"before": {"whole_slab": [-5.57, -0.57]}, "after": {"whole_slab": [-5.65, -0.6]}}, "HSE06": {"before": {"whole_slab": [-6.32, -0.63]}, "after": {"whole_slab": [-6.41, -0.68]}}}, "rise_of_the_vacuum_level_over_the_held_atoms'_potential": {"r²SCAN+rVV10": 0.08, "RPBE": 0.08, "rev-vdW-DF2": 0.07, "HSE06": 0.09}}, "other_structures": {"others_that_r²SCAN+rVV10_relaxed_to_within_0.01_to_0.2_eV_a_cell": 5, "some_with_other_sites_or_bonds (which needn't be the next lowest)": [{"r²SCAN+rVV10_energy_above_this_one_eV_a_cell": 0.42, "added_atoms": "1 F bonded to 1 H; 1 H bonded to 1 F. Broken bonds of the surface's own: 0."}]}, "structure": {"about": "Relaxed in r²SCAN+rVV10, in Cartesian Å, and without its 70 deepest atoms.", "cell": [[12.576, 0.0, 0.0], [-6.288, 10.891, 0.0], [0.0, 0.0, 27.0]], "added": ["H -2.12 6.46 11.75", "F 6.96 0.44 8.54"], "others": ["O -2.52 6.65 10.90", "H -1.89 6.36 10.19", "H -2.79 8.04 9.51", "H 8.83 6.02 9.50", "H 9.72 1.30 9.48", "H 4.38 7.59 9.47", "H -4.61 10.69 9.47", "H 0.82 4.44 9.47", "H 5.29 2.90 9.47", "H -0.07 9.27 9.47", "H 6.43 4.83 9.44", "H -1.65 3.25 9.44", "H 2.82 1.72 9.44", "H 5.54 9.49 9.43", "H 1.95 6.39 9.43", "H 8.41 3.68 8.67", "H 2.99 9.97 8.66", "H 3.93 5.27 8.65", "H 4.78 0.66 8.65", "H 0.33 2.15 8.64", "O -1.28 6.21 8.64", "H 7.52 8.37 8.64", "O 7.65 3.07 8.63", "H -0.52 6.83 8.63", "O 3.18 4.65 8.63", "O -0.43 1.54 8.63", "O -2.23 10.89 8.63", "O 6.76 7.76 8.62", "O -2.04 3.56 8.62", "O 6.04 5.10 8.61", "O 5.14 9.77 8.61", "O 2.44 2.00 8.60", "O 1.55 6.67 8.60", "O 2.26 9.33 8.60", "O -0.26 8.94 8.59", "O -2.95 8.24 8.58", "O 8.71 5.78 8.58", "O 4.21 7.32 8.57", "O 5.12 2.63 8.57", "O -4.77 10.44 8.57", "O 0.63 4.21 8.56", "O 9.59 1.09 8.56", "Al -1.81 9.36 7.74", "Al 7.17 6.24 7.73", "Al 12.55 0.02 7.72", "Al 2.68 7.81 7.72", "Al 3.57 3.13 7.72", "Al -0.91 4.68 7.71", "Al 8.07 1.57 7.71", "Al -2.71 6.75 7.40", "Al 10.78 2.07 7.39", "Al 5.39 8.29 7.39", "Al 6.29 3.62 7.38", "Al 1.80 5.19 7.38", "Al 2.69 0.52 7.38", "Al 0.90 9.84 7.37", "O -2.29 5.15 6.48", "O -1.52 7.90 6.48", "O 4.71 4.07 6.47", "O 5.80 6.70 6.47", "O 11.18 0.48 6.47", "O 0.21 5.63 6.47", "O 9.20 2.52 6.47", "O 2.20 3.59 6.46", "O 7.46 4.78 6.46", "O -0.68 10.30 6.46", "O -0.62 3.23 6.46", "O 1.11 0.96 6.46", "O 1.30 8.25 6.46", "O 2.97 6.34 6.46", "O 8.35 0.12 6.46", "O 3.87 1.68 6.46", "O 6.56 9.46 6.46", "O -3.18 9.82 6.46", "O 8.30 7.18 6.46", "O 3.81 8.74 6.46", "O 6.70 2.04 6.46", "Al 8.98 4.15 5.62", "Al -4.49 8.82 5.61", "Al 4.49 5.70 5.61", "Al 3.59 10.37 5.61", "Al -0.01 7.26 5.61", "Al 0.90 2.59 5.61", "Al 5.39 1.04 5.61"]}, "run_times": ["r²SCAN+rVV10 relaxation of the starting surface in our DFT code, with other functionals' single points (154 atoms): 401 s on 16 vCPUs (AMD EPYC).", "r²SCAN+rVV10 relaxations of a gas in our DFT code, with other functionals' single points, 2 runs (2 to 3 atoms): 800 to 1,851 s each on 8 vCPUs (AMD EPYC).", "relaxations with the treatment undone, on the learned potential PET-MAD-S (1.6): 28 s on 16 vCPUs (AMD EPYC).", "HSE06 single points in our DFT code, from r²SCAN+rVV10's states (154 atoms): 37 s on one H100.", "basin hopping on the learned potentials PET-MAD-XS and PET-MAD-S (1.6), 2 runs (156 atoms): 2,841 to 3,340 s each on 16 vCPUs (AMD EPYC).", "r²SCAN+rVV10 relaxations of a coverage's candidates in our DFT code, with other functionals' single points (156 atoms): 6,865 s on 16 vCPUs (Intel Xeon).", "relaxations with a learned potential, and not DFT (156 atoms): 2 s on one shared H100.", "r²SCAN+rVV10 relaxations of the surfaces that products leave behind, in our DFT code, with other functionals' single points (153 atoms): 964 s on 16 vCPUs (Intel Xeon).", "HSE06 single points in our DFT code, from r²SCAN+rVV10's states (156 atoms): 51 s on one H200."]}